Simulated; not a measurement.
{"formula": "Ga4SbAs3", "space_group": "P-43m", "property": "point defect", "of": {"defect": "As on Sb's site"}, "method": {"name": "r²SCAN+rVV10 supercell at one k-point, searched from several starting structures in PBEsol, corrected for its size, and set against HSE06's band edges, with the energies of the states that are stable or nearly so from a larger supercell of 96 atoms", "program": "VASP 6.6.1, with our DFT code for the band edges and the permittivity, and pydefect 0.10.1 for the correction", "known_error": "This sort of defect wasn't checked systematically, but donors' levels deeper than 0.1 eV were 0.4 eV from measured ones on average, and anion vacancies' 0.6 eV; formation energies were 0.5 eV off for Schottky and Frenkel pairs, nearly all in halides, and a like calculation of neutral oxygen vacancies was 0.8 eV off; those tests had no larger supercell."}, "notes": ["Charges from +2 to −2 were calculated, in a supercell of 48 atoms whose images lie 10.0 Å apart. There, at one mean-value k-point, away from Γ, VASP relaxed 13 defect structures with PBEsol, and then, with r²SCAN+rVV10, the best at each charge that the defect held. A relaxation stops, often at its first step in the second functional, once it is predicted to gain under 4 meV more in the first or 8 meV in the second, and that gain is counted. One that runs out of steps may have up to 50 meV left. The size correction (after Kumagai and Oba) uses a static permittivity of 13.4, from our DFT code's perturbation theory with r²SCAN. That functional gives this crystal a direct gap of only 0.49 eV, so the permittivity is a rough one, from a coarse k-mesh that avoids the points of high symmetry.", "An electron that might trap itself beside it wasn't sought. Only the nearest neighbours are listed, so longer bonds may be left out.", "The remaining notes are on the crystal's structure and ground state.", "With spin–orbit coupling a gap in r²SCAN+rVV10 is usually too narrow, so it needn't be nearer the real one than the gap without."], "caution": "Some of these results are doubtful; see the notes after them.", "structure": {"cell": {"a": 5.764}, "sites": [["Ga", "4e", 0.2584, 0.2584, 0.2584], ["Sb", "1a", 0, 0, 0], ["As", "3c", 0, 0.5, 0.5]], "relaxed_in": "r²SCAN+rVV10", "starting_structure": "an ordered model of a disordered alloy, made by putting other elements into a structure from the Materials Project or the Crystallography Open Database and relaxing it with the learned potential PET-OMat"}, "values": {"host_band_gap_eV": 0.83, "stable_charges": [0], "transition_levels": [], "formation_energy_with_fermi_level_at_valence_band_top_eV": {"0": -0.19}, "formation_energy_with_fermi_level_in_mid_gap_eV": -0.19, "growth_for_these_energies": {"favours_the_defect": "most", "chemical_potentials_from_elements_at_0_K_eV": {"As": -0.47, "Sb": 0.0}, "in_equilibrium_with": ["the phases into which the crystal would decompose, in its place", "solid GaAs from the Materials Project"]}}, "ground_state": {"method": "r²SCAN+rVV10", "program": "our DFT code", "energy_above_hull_meV_per_atom": 29, "magnetic_order": "none"}, "notes_on_the_results": {"notes": ["Its formation energy is below zero at every Fermi level, so either the crystal takes up this defect in bulk, or a competing phase that would limit it isn't listed.", "Aligned by the mean electrostatic potential, HSE06's valence-band top lies 0.15 eV below r²SCAN+rVV10's, and its conduction-band bottom 0.24 eV above r²SCAN+rVV10's, whose gap is 0.45 eV with the supercell's settings. These values leave out spin–orbit coupling, which narrows the ground state's gap by 0.14 eV. Unless it is said below, a deep level stays put while those edges move, so its depth changes by that edge's shift.", "With r²SCAN+rVV10, VASP also relaxed the states that are stable or nearly so in a larger supercell, of 96 atoms whose images lie 14.1 Å apart, and corrected them likewise. That changed their energies by +0.01 eV at 0. The results include those changes, while the structures and any other state's energy are the first cell's. Counting from the valence-band top, the first cell alone gave no level in the gap.", "The defect is neutral at every Fermi level, with no level in the gap.", "At a charge of 0, it has 4 Ga at 2.45 Å, where Sb had 4 Ga at 2.58 Å.", "These energies put the crystal 29 meV per atom above its competing phases of other formulas, which is within the functional's error, so it is taken as level with them, which narrows the chemical potentials' range or fixes them.", "The remaining notes are on the crystal's structure and ground state.", "In r²SCAN+rVV10, a gap as narrow as this crystal's is often half the real one, or less."]}, "run_times": {"this_property": ["Our DFT code, r²SCAN single point, 2 runs (8 atoms): 6 s (54 k-points) and 8 s (256 k-points) on 4 vCPUs (AMD EPYC).", "Our DFT code, r²SCAN single point with band energies, 3 runs (8 atoms): from 4 s (5×5×5 k-mesh, bands at 4 k-points) to 14 s (128 k-points, bands at 48 k-points) on 4 vCPUs (AMD EPYC), summing to 25 s.", "Our DFT code, HSE06 single point with band energies (8 atoms, 5×5×5 k-mesh, bands at 1 k-point): 26 s on 16 vCPUs (AMD EPYC).", "Our DFT code, r²SCAN DFPT permittivity and Born charges with their ground state (8 atoms, 54 k-points): 3.7 min on 4 vCPUs (Intel Xeon Platinum 8259CL).", "Our DFT code, r²SCAN DFPT Γ-point phonons with their ground state (8 atoms, 54 k-points): 6.3 min on 4 vCPUs (AMD EPYC 9R45).", "pydefect, finite-size charge corrections, 12 runs: 1 to 2 s each on 4 vCPUs (AMD EPYC), summing to 23 s.", "Its runs, timed or not, include those on the perfect crystal, and any on an element, but not those behind its hull of competing phases."]}}